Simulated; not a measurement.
{"formula": "Ru3PdAl4", "space_group": "Pmmm", "property": "plasma frequency and Fermi velocity", "method": {"name": "r²SCAN", "program": "The DFT code and BoltzTraP2 26.3.1", "known_error": "In our tests on 28 metals, its plasma frequencies missed the measured ones by 13% in the median and were mostly too high, most of all in the magnets Fe and FeSn, at 1.7 and 2.6 times the measured."}, "notes": ["BoltzTraP2 interpolated the bands from 815 irreducible k-points. The sums over the Fermi surface are at 300 K, without spin–orbit coupling. The plasma frequency is Drude's, unscreened. All electrons are taken to have one mean free path λ, which isn't calculated. Correlations that make electrons heavier are left out."], "values": {"plasma_frequency_eV": 5.22, "rms_fermi_velocity_1e5_m_per_s": 5.53, "resistivity_times_mean_free_path_1e-16_ohm_m2": 12.2, "lowest_plasma_frequency_eV": 4.66, "highest_plasma_frequency_eV": 5.69, "resistivity_times_mean_free_path_along_best_axis_1e-16_ohm_m2": 10.8, "resistivity_times_mean_free_path_along_worst_axis_1e-16_ohm_m2": 15.8}, "structure": {"cell": {"a": 3.034, "b": 4.195, "c": 8.427}, "sites": [["Ru", "1a", 0, 0, 0], ["Ru", "2r", 0, 0.5, 0.2567], ["Pd", "1c", 0, 0, 0.5], ["Al", "1f", 0.5, 0.5, 0], ["Al", "1h", 0.5, 0.5, 0.5], ["Al", "2s", 0.5, 0, 0.2403]], "relaxed_in": "r²SCAN", "starting_structure": "a calculated one from the Alexandria database"}, "ground_state": {"method": "r²SCAN", "program": "dft", "energy_above_hull_meV_per_atom": 5, "magnetic_order": "none"}, "notes_on_the_results": {"notes": ["The plasma frequency is 5.69 eV along b, 5.25 along a and 4.66 along c, with a root mean square of 5.22. On their own k-mesh, these sums have 0.46 states per eV and atom at the Fermi level.", "The resistivity times λ is 10.8 × 10⁻¹⁶ Ω m² along b, 11.1 along a and 15.8 along c, with a harmonic mean of 12.2."]}, "run_times": {"this_property": ["r²SCAN single point with band energies (8 atoms, 420 k-points, bands at 130 k-points): 20 s on 4 vCPUs (AMD EPYC).", "r²SCAN single point with band energies, 4 runs (8 atoms, 420 k-points): from 8 s (bands at 333 k-points) to 20 s (bands at 815 k-points) on 16 vCPUs (AMD EPYC), summing to 49 s.", "BoltzTraP2, band interpolation and Boltzmann transport, 3 runs (8 atoms): from 11 s (6 bands, 333 irreducible k-points) to 14 s (7 bands, 815 irreducible k-points) on 4 vCPUs (AMD EPYC), summing to 38 s.", "Together these used 17 vCPU-minutes."]}}